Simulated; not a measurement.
{"formula": "Y2PtAl6Si4", "space_group": "R-3m", "property": "plasma frequency and Fermi velocity", "method": {"name": "r²SCAN", "program": "The DFT code and BoltzTraP2 26.3.1", "known_error": "In our tests on 28 metals, its plasma frequencies missed the measured ones by 13% in the median and were mostly too high, most of all in the magnets Fe and FeSn, at 1.7 and 2.6 times the measured."}, "notes": ["BoltzTraP2 interpolated the bands from 1633 irreducible k-points. The sums over the Fermi surface are at 300 K, without spin–orbit coupling. The plasma frequency is Drude's, unscreened. All electrons are taken to have one mean free path λ, which isn't calculated. Correlations that make electrons heavier are left out."], "structure": {"cell": {"a": 4.149, "c": 50.914}, "sites": [["Y", "6c", 0, 0, 0.4336], ["Pt", "3a", 0, 0, 0], ["Al", "6c", 0, 0, 0.0495], ["Al", "6c", 0, 0, 0.1848], ["Al", "6c", 0, 0, 0.3183], ["Si", "6c", 0, 0, 0.1352], ["Si", "6c", 0, 0, 0.2664]], "relaxed_in": "r²SCAN", "starting_structure": "a calculated one, made by putting other elements into a structure from the Materials Project or the Crystallography Open Database and relaxing it with the learned potential PET-OMat"}, "values": {"plasma_frequency_eV": 3.94, "rms_fermi_velocity_1e5_m_per_s": 7.35, "resistivity_times_mean_free_path_1e-16_ohm_m2": 24.5, "lowest_plasma_frequency_eV": 1.91, "highest_plasma_frequency_eV": 4.63, "resistivity_times_mean_free_path_along_best_axis_1e-16_ohm_m2": 17.9, "resistivity_times_mean_free_path_along_worst_axis_1e-16_ohm_m2": 90.1}, "ground_state": {"method": "r²SCAN", "program": "dft", "energy_above_hull_meV_per_atom": 0, "magnetic_order": "none"}, "notes_on_the_results": {"notes": ["The plasma frequency is 4.63 eV in the ab plane and 1.91 along c, with a root mean square of 3.94. On their own k-mesh, these sums have 0.21 states per eV and atom at the Fermi level.", "The resistivity times λ is 17.9 × 10⁻¹⁶ Ω m² in the ab plane and 90.1 along c, with a harmonic mean of 24.5."]}, "run_times": {"this_property": ["r²SCAN single point with band energies, 9 runs (13 atoms, 200 k-points): from 5 s (bands at 40 k-points) to 39 s (bands at 1,633 k-points) on 16 vCPUs (AMD EPYC), summing to 2.5 min.", "BoltzTraP2, band interpolation and Boltzmann transport, 5 runs (13 atoms, 5 bands): from 3 s (40 irreducible k-points) to 14 s (1,633 irreducible k-points) on 4 vCPUs (AMD EPYC), summing to 32 s.", "Together these used 42 vCPU-minutes."]}}